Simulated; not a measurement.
{"formula": "Hf3Pd3Sb4", "space_group": "I-43d", "property": "Bader charges", "method": {"name": "r²SCAN, with Bader's analysis of the density", "program": "our DFT code", "known_error": "In our tests on over 100 crystals, our DFT code's and VASP's mean charges of an element differed by 0.01 e in the median, and by about 0.3 e at most, in perchlorates, where our DFT code's match a calculation with all the electrons."}, "notes": ["A Bader charge is not an oxidation state: in a salt it's usually smaller, and in an alloy it also counts how the atoms share the space.", "Our own script averages the atoms' charges, and gives any maximum of the density on a bond between two like atoms of a non-metal or metalloid to those atoms.", "The values leave out spin–orbit coupling."], "caution": "The crystal's structure or ground state is in some doubt; see the notes after the results.", "values": {"mean_charges_e": {"Hf": 1.72, "Pd": -1.18, "Sb": -0.41}, "mean_basin_volumes_Å3": {"Hf": 15.3, "Pd": 20.2, "Sb": 24.9}}, "structure": {"cell": {"a": 9.375}, "sites": [["Hf", "12a", 0.375, 0, 0.25], ["Pd", "12b", 0.875, 0, 0.25], ["Sb", "16c", 0.09, 0.09, 0.09]], "relaxed_in": "r²SCAN", "starting_structure": "a calculated one from the Alexandria database"}, "ground_state": {"method": "r²SCAN", "program": "our DFT code", "energy_above_hull_meV_per_atom": 91, "magnetic_order": "none"}, "notes_on_the_results": {"notes": ["The remaining notes are on the crystal's structure and ground state.", "Without spin–orbit coupling, a narrow gap in r²SCAN of a compound of Sb, Te, Hg or Tl can be too wide as well as too narrow."]}, "run_times": {"this_property": ["Our DFT code, r²SCAN single point with Bader charges (20 atoms, 5×5×5 k-mesh): 37 s on 4 vCPUs (AMD EPYC)."]}}